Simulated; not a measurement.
{"formula": "KLiO", "space_group": "Pnma", "property": "effective masses", "method": {"name": "r²SCAN without spin–orbit coupling or phonons, as the bare bands' conductivity masses, averaged over each edge's carriers at 300 K", "program": "The DFT code and BoltzTraP2 26.3.1", "known_error": "We have no test on bands as narrow as its holes', whose masses depend strongly on the functional, and whose real carriers often hop as small polarons, while in our tests the electrons' masses of 12 semiconductors were 8% off HSE06's."}, "notes": ["A carrier's mass is the harmonic mean over directions.", "The distance to the next band is the least at one k-point, among the states within 0.1 eV of the edge.", "Coordinates of k are in the reciprocal axes of the conventional cell.", "The remaining notes are on the crystal's structure and ground state.", "The gap in r²SCAN is typically 20 to 30% too narrow, by our tests."], "values": {"electron_mass_mₑ": 0.49, "electron_masses_by_direction_mₑ": {"along c": 0.39, "along a": 0.52, "along b": 0.59}, "electron_density_of_states_mass_mₑ": 0.49, "effective_density_of_conduction_states_at_300_K_per_cm3": 8.5e+18, "conduction_bottom_at": "Γ", "distance_to_the_next_conduction_band_eV": 1.92, "hole_mass_mₑ": 11, "hole_masses_by_direction_mₑ": {"along b": 6.4, "along a": 13, "along c": 36}, "hole_density_of_states_mass_mₑ": 19, "effective_density_of_valence_states_at_300_K_per_cm3": 2.1e+21, "valence_top_at": "near k = (0, 0.13, 0)", "distance_to_the_next_valence_band_eV": 0.0}, "structure": {"cell": {"a": 6.255, "b": 3.433, "c": 8.334}, "sites": [["K", "4c", -0.0001, 0.25, 0.1798], ["Li", "4c", 0.3917, 0.25, 0.9972], ["O", "4c", 0.1932, 0.25, 0.5563]], "relaxed_in": "r²SCAN", "starting_structure": "a calculated one from the Open Quantum Materials Database"}, "ground_state": {"method": "r²SCAN", "program": "dft", "energy_above_hull_meV_per_atom": 11, "magnetic_order": "none"}, "run_times": {"this_property": ["r²SCAN single point with band energies, 2 runs (12 atoms, 60 k-points): 9 s (bands at 66 k-points) and 10 s (bands at 46 k-points) on 4 vCPUs (Intel Xeon).", "r²SCAN single point with band energies, 4 runs (12 atoms, 60 k-points): from 6 s (bands at 320 k-points) to 9 s (bands at 149 k-points) on 16 vCPUs (Intel Xeon), summing to 30 s.", "BoltzTraP2, band interpolation and Boltzmann transport (12 atoms, 7 bands, 508 irreducible k-points): 22 s on 4 vCPUs (AMD EPYC).", "Together these used 11 vCPU-minutes."]}}